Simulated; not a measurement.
{"formula": "AuTiF6", "space_group": "P-1", "property": "dielectric response", "method": {"name": "r²SCAN+U+rVV10 (U = 1.4 eV on Ti) finite displacements for the vibrations and the Born charges, by forces and Berry phases, and HSE06 perturbation theory for the electronic permittivity, at 0 K, in its magnetic order", "program": "dft", "known_error": "In our tests of this method on magnetic insulators in which HSE06 gave a value, most of them with a U, the electronic permittivity was typically 5% from the measured one (12 crystals, whose mean errors reached 10%), and the static one typically 7% (15, many measured at room temperature, whose mean errors reached 21%), but no tested crystal was made of layers or chains or had a moment on a 4d or 5d metal."}, "notes": ["Perturbation theory here doesn't take r²SCAN with spin, so the electronic permittivity is HSE06's, on the same structure.", "The indices and the reflectance, at normal incidence, hold well below the gap and above the vibrations, and the polarisability is by Clausius and Mossotti's relation. A single permittivity is a mean over directions, and the single index and the reflectance follow from the mean electronic permittivity. The principal indices are listed lowest first, and the birefringence is their spread.", "Tensors have x along a and y in the plane of a and b, and a Born tensor is that of the atom at its site's listed position, with a row for each direction of the field. An element's sites are numbered in the structure's order.", "The listed frequencies are harmonic, at Γ and transverse, with each degenerate set given once. Stability away from Γ wasn't calculated.", "The values leave out spin–orbit coupling.", "The remaining notes are on the crystal's structure and ground state.", "With spin–orbit coupling a gap in r²SCAN+U+rVV10 is usually too narrow, so it needn't be nearer the real one than the gap without.", "r²SCAN+U+rVV10 can choose the wrong magnetic order, or give one to a crystal that really has none."], "caution": "Some of these results are doubtful; see the notes after them.", "structure": {"cell": {"a": 4.999, "b": 5.008, "c": 5.47, "alpha": 66.73, "beta": 87.76, "gamma": 61.4}, "sites": [["Au", "1a", 0, 0, 0], ["Ti", "1f", 0.5, 0, 0.5], ["F", "2i", 0.1393, 0.1459, 0.2626], ["F", "2i", 0.2425, 0.1888, 0.7228], ["F", "2i", 0.4847, 0.3965, 0.2959]], "relaxed_in": "r²SCAN+U+rVV10 (U = 1.4 eV on Ti)", "starting_structure": "a calculated one from the Alexandria database"}, "values": {"static_permittivity": 9.38, "electronic_permittivity": 2.86, "ionic_permittivity": 6.52, "refractive_index": 1.69, "principal_refractive_indices": [1.587, 1.728, 1.75], "birefringence": 0.162, "reflectance_below_the_gap": 0.066, "electronic_polarisability_Å3_per_formula_unit": 9.9, "static_permittivity_tensor": [[9.26, -1.78, -0.14], [-1.78, 7.93, 3.14], [-0.14, 3.14, 10.9]], "electronic_permittivity_tensor": [[2.95, 0.12, -0.04], [0.12, 2.59, 0.13], [-0.04, 0.13, 3.02]], "born_charges_e": [{"site": "Au", "mean": 2.48, "tensor": [[2.71, 0.56, -0.12], [0.04, 1.91, 0.37], [-0.18, 0.37, 2.83]]}, {"site": "Ti", "mean": 5.19, "tensor": [[5.37, -0.87, -0.06], [0.84, 4.61, 0.19], [0.13, 0.29, 5.6]]}, {"site": "F1", "mean": -1.31, "tensor": [[-1.73, -0.23, -1.08], [-0.46, -0.69, -0.45], [-1.1, -0.32, -1.51]]}, {"site": "F2", "mean": -1.27, "tensor": [[-1.36, 0.62, 0.88], [0.39, -0.99, -0.54], [0.84, -0.69, -1.47]]}, {"site": "F3", "mean": -1.25, "tensor": [[-0.95, -0.23, 0.29], [-0.36, -1.58, 0.7], [0.29, 0.68, -1.24]]}], "infrared_active_frequencies_cm-1": [78, 113, 136, 160, 179, 225, 257, 348, 376, 470, 480, 629], "permittivity_that_each_adds": [1.9, 0.51, 0.72, 0.06, 0.28, 0.52, 0.25, 0.15, 0.1, 0.81, 0.81, 0.39], "other_optical_frequencies_cm-1": [77, 135, 189, 264, 278, 316, 399, 513, 629], "highest_polar_longitudinal_frequency_cm-1": 761}, "ground_state": {"method": "r²SCAN+U+rVV10", "program": "dft", "energy_above_hull_meV_per_atom": 49, "magnetic_order": "antiferromagnetic"}, "notes_on_the_results": {"notes": ["Light that passes straight through the layers has indices of 1.715 and 1.745, which differ by 0.030.", "For a field straight across the layers the static permittivity is 6.05. Of the 6.52 that the ions add to the mean permittivity, 1.90 comes from the vibration at 78 cm⁻¹ (kinetic energy 81% F and 18% Au), 0.81 from that at 470 cm⁻¹ (71% F and 29% Ti) and 0.81 from that at 480 cm⁻¹ (79% F and 21% Ti). The polar vibrations' mean frequency, weighted by what each adds and taken over inverse squares, is 123 cm⁻¹.", "The lowest optical vibration's kinetic energy is 100% F, and the highest one's 54% F and 46% Ti.", "Where the gap without exact exchange is narrow or closed, as it is here, HSE06's electronic permittivity can be far off.", "The structure's symmetry forbids piezoelectricity.", "For comparison, the crystal was relaxed again and calculated wholly in PBEsol, with a U of 2.5 eV on Au, without dispersion forces. Its volume there is 11.0% larger. Its gap on the k-mesh is then 1.56 eV. That gives a mean electronic permittivity of 3.23 and a static one of 9.73, with the lowest vibration at 59 cm⁻¹. That relaxation, and any run in PBEsol with phonons or Berry phases, count in this record's times, but not in its values.", "The remaining notes are on the crystal's structure and ground state.", "The crystal has moments on Au, which has no U, and in our tests on such compounds the gap in r²SCAN+U+rVV10 was typically a third of HSE06's."]}, "run_times": {"this_property": ["r²SCAN+U+rVV10 finite-difference Γ-point phonons with their ground state (16 atoms, 80 k-points, spin-polarised): 9.6 min on 16 vCPUs (Intel Xeon).", "r²SCAN+U+rVV10 single point with Berry-phase polarisation, 25 runs (16 atoms, 144 k-points, spin-polarised): 17 to 65 s each on 16 vCPUs, summing to 14 min.", "HSE06 single point (16 atoms, 24 k-points, spin-polarised): 20 s on 16 vCPUs (AMD EPYC).", "HSE06 DFPT permittivity and Born charges with their ground state (16 atoms, 24 k-points, further k-points of its own for the field's response, spin-polarised): 3.0 min on 32 vCPUs (AMD EPYC).", "PBEsol+U single point, 4 runs (16 atoms, spin-polarised): from 10 s (24 k-points, light settings) to 14 s (48 k-points) on 4 vCPUs (AMD EPYC), summing to 47 s.", "PBEsol+U search for the lowest filling of the orbitals, 2 runs (16 atoms, 18 k-points, spin-polarised, light settings): 5 to 7 s each on 4 vCPUs (AMD EPYC).", "PBEsol+U relaxation, 3 runs (16 atoms, spin-polarised): from 8 s (40 k-points, 2 steps) to 26 s (168 k-points, 2 steps) on 16 vCPUs (AMD EPYC), summing to 57 s.", "PBEsol+U single point with band energies, 2 runs (16 atoms, 168 k-points, spin-polarised): 18 s (bands at 145 k-points) and 28 s (bands at 74 k-points) on 16 vCPUs (AMD EPYC).", "PBEsol+U DFPT Γ-point phonons, permittivity and Born charges with their ground state (16 atoms, 75 k-points, further k-points of its own for the field's response, spin-polarised): 3.1 min on 16 vCPUs (Intel Xeon).", "Together these used 9.3 vCPU-hours."]}}